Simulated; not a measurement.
{"formula": "LaIn2", "space_group": "P6/mmm", "property": "plasma frequency and Fermi velocity", "method": {"name": "r²SCAN", "program": "The DFT code and BoltzTraP2 26.3.1", "known_error": "In our tests on 28 metals, its plasma frequencies missed the measured ones by 13% in the median and were mostly too high, most of all in the magnets Fe and FeSn, at 1.7 and 2.6 times the measured."}, "notes": ["BoltzTraP2 interpolated the bands from 189 irreducible k-points. The sums over the Fermi surface are at 300 K, without spin–orbit coupling. The plasma frequency is Drude's, unscreened. All electrons are taken to have one mean free path λ, which isn't calculated. Correlations that make electrons heavier are left out."], "caution": "The crystal's structure or ground state is in some doubt; see the notes after the results.", "values": {"plasma_frequency_eV": 4.18, "rms_fermi_velocity_1e5_m_per_s": 5.97, "resistivity_times_mean_free_path_1e-16_ohm_m2": 18.0, "lowest_plasma_frequency_eV": 3.86, "highest_plasma_frequency_eV": 4.76, "resistivity_times_mean_free_path_along_best_axis_1e-16_ohm_m2": 14.2, "resistivity_times_mean_free_path_along_worst_axis_1e-16_ohm_m2": 20.7}, "structure": {"cell": {"a": 4.985, "c": 3.945}, "sites": [["La", "1a", 0, 0, 0], ["In", "2d", "1/3", "2/3", 0.5]], "relaxed_in": "r²SCAN", "starting_structure": "a calculated one from the Alexandria database"}, "ground_state": {"method": "r²SCAN", "program": "dft", "energy_above_hull_meV_per_atom": 16, "magnetic_order": "none"}, "notes_on_the_results": {"notes": ["The plasma frequency is 3.86 eV in the ab plane and 4.76 along c, with a root mean square of 4.18. On their own k-mesh, these sums have 0.53 states per eV and atom at the Fermi level.", "The resistivity times λ is 20.7 × 10⁻¹⁶ Ω m² in the ab plane and 14.2 along c, with a harmonic mean of 18.0.", "The remaining notes are on the crystal's structure and ground state.", "The crystal lies 16 meV per atom above another structure of this formula, one from the Materials Project in space group Imma."]}, "run_times": {"this_property": ["r²SCAN single point with band energies, 3 runs (3 atoms, 640 k-points): from 8 s (bands at 98 k-points) to 12 s (bands at 320 k-points) on 4 vCPUs (AMD EPYC), summing to 29 s.", "BoltzTraP2, band interpolation and Boltzmann transport, 2 runs (3 atoms, 5 bands): 9 s (189 irreducible k-points) and 10 s (98 irreducible k-points) on 4 vCPUs (AMD EPYC).", "Together these used 3.2 vCPU-minutes."]}}